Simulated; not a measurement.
{"formula": "K2MgPb", "space_group": "Cmcm", "property": "relaxed structure and formation energy", "method": {"name": "r²SCAN", "program": "our DFT code", "known_error": "On alloys and other crystals with few anions or none in our tests, it missed measured formation enthalpies by 0.05 eV per atom and volumes by 1.5% on average. Its competing phases and elements may have used any of our builds. Put on one zero, their energies agreed within 0.13 meV per atom in nine of ten, but about one magnetic run in fifty ended in another state."}, "notes": ["A learned potential took the relaxation's first steps, and DFT finished it. No distortion of lower symmetry was looked for, except any that an order of spins or orbitals brings, so the crystal may be unstable against one.", "The values with spin–orbit coupling rest on a further run, with no atom moved. All the others leave it out. In our tests on six compounds, our DFT code and VASP differed by 0.01 eV per atom on average in the coupling's effect on the formation energy.", "The hull is built from a list of measured and predicted phases of these elements, in the same method. Most of those were relaxed by a learned potential and then loosely by DFT, which in a few left the potential's cell as it was.", "Without spin–orbit coupling, which lowers free atoms of Tl, Pb, Bi and Po, the cohesive energy is too high.", "The formation energy is relative to bcc K, hcp Mg and fcc Pb.", "Its two gaps alone don't show whether spin–orbit coupling has inverted the bands.", "Without spin–orbit coupling, the gap in r²SCAN of a compound of Pb, Bi or Po can be far wider than the real one, as it is in PbTe and Bi₂Te₃."], "caution": "Some of these results are doubtful; see the notes after them.", "structure": {"cell": {"a": 11.112, "b": 8.805, "c": 6.538}, "sites": [["K", "8g", 0.1717, 0.3621, 0.25], ["Mg", "4a", 0, 0, 0], ["Pb", "4c", 0, 0.7371, 0.25]], "relaxed_in": "r²SCAN", "before_relaxation": {"source": "a calculated one, made by putting other elements into a structure from the Materials Project or the Crystallography Open Database and relaxing it with the learned potential PET-OMat", "space_group": "Cmcm", "cell": {"a": 11.236, "b": 8.824, "c": 6.656}, "sites": [["K", "8g", 0.1746, 0.3572, 0.25], ["Mg", "4a", 0, 0, 0], ["Pb", "4c", 0, 0.734, 0.25]]}}, "values": {"formation_energy_eV_per_atom": -0.24, "energy_above_hull_meV_per_atom": 0, "cohesive_energy_eV_per_atom": 1.8, "band_gap_eV": 0.09, "gap_is_direct": false, "least_direct_gap_eV": 0.33, "density_g_per_cm3": 3.22, "volume_Å3_per_atom": 39.98, "magnetic_order": "none", "formation_energy_with_spin_orbit_eV_per_atom": -0.26, "band_gap_with_spin_orbit_eV": 0.11, "least_direct_gap_with_spin_orbit_eV": 0.23, "dimensions_of_bonding": 3, "is_polar": false, "nearest_neighbours_Å": {"Mg–Pb": 2.83, "K–Pb": 3.81}, "neighbours": {"K": "4 Pb (2 at 3.81 and 2 at 3.88 Å), 7 K (5 at 3.82 to 4.20 and 2 at 4.73 Å) and 4 Mg (2 at 4.06 and 2 at 4.18 Å)", "Mg": "2 Pb at 2.83 Å (180° apart), 2 Mg at 3.27 Å and 8 K (4 at 4.06 and 4 at 4.18 Å)", "Pb": "2 Mg at 2.83 Å (70° apart) and 8 K (4 at 3.81 and 4 at 3.88 Å)"}, "lowest_mixture_of_other_formulas": [{"formula": "K6MgPb2", "space_group": "R-3m", "share_of_atoms": 0.562, "formation_energy_eV_per_atom": -0.195, "structure_is_from": "Alexandria"}, {"formula": "KMg2Pb", "space_group": "Cmcm", "share_of_atoms": 0.375, "formation_energy_eV_per_atom": -0.209, "structure_is_by_analogy": true}, {"formula": "KPb", "space_group": "I4_1/acd", "share_of_atoms": 0.062, "formation_energy_eV_per_atom": -0.368, "structure_is_from": "the Materials Project"}], "energy_above_that_mixture_meV_per_atom": -29}, "notes_on_the_results": {"notes": ["With a gap as narrow as this crystal's, r²SCAN can put the wrong valley lowest, as it does in Ge.", "Another structure of this formula, one built by analogy with a form of Na₂MgPb, in space group P6_3/mmc, lies 23 meV per atom above the crystal.", "The relaxed crystal is itself among the listed phases, one from OQMD.", "No moments survive from a start with parallel spins.", "The band gap is indirect, from the zone-boundary point k = (1, 0, 0) to Γ. The least direct gap lies at Γ. Here k is in the reciprocal axes of the conventional cell."]}, "run_times": {"relaxation_and_ground_state": ["Our DFT code, r²SCAN single point, 4 runs (8 atoms): from 8 s (96 k-points, light settings) to 15 s (96 k-points, spin-polarised, light settings) on 4 vCPUs (Intel Xeon), summing to 45 s.", "Our DFT code, r²SCAN relaxation, 2 runs (8 atoms): 9 s (144 k-points, 6 steps) and 11 s (288 k-points, 2 steps) on 16 vCPUs (AMD EPYC).", "Our DFT code, r²SCAN single point with band energies (8 atoms, 144 k-points, bands at 133 k-points): 13 s on 16 vCPUs (AMD EPYC).", "Our DFT code, r²SCAN single point with band energies (8 atoms, 144 k-points, bands at 8 k-points): 13 s on 4 vCPUs (Intel Xeon).", "Our DFT code, r²SCAN+SOC single point with band energies, 2 runs (8 atoms, 105 k-points): 6 s (bands at 11 k-points) and 28 s (with a search for the band edges over many further k-points) on 16 vCPUs.", "Together these used 22 vCPU-minutes."]}}